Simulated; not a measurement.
{"formula": "AgBr", "space_group": "Fm-3m", "property": "band gap under pressure", "method": {"name": "r²SCAN, from cells of slightly less and more volume with the shape and atoms relaxed, at 0 K", "program": "dft", "known_error": "In our tests of r²SCAN on nine mostly stiff crystals without moments, the gap's dE/d ln V was on average 1.0 eV from the measured one and its dE/dP 7 meV per GPa, though a soft crystal's error per GPa can be many times that."}, "notes": ["The remaining notes are on the crystal's structure and ground state.", "r²SCAN puts Cu's and Ag's filled d levels too high, so such a compound's gap is typically 1 to 2 eV too narrow, and can close."], "caution": "Some of these results are doubtful; see the notes after them.", "values": {"gap_slope_with_pressure_meV_per_GPa": -0.5, "gap_slope_with_log_volume_eV": 0.02, "least_direct_gap_slope_with_log_volume_eV": -3.61, "hydrostatic_bulk_modulus_GPa": 45.5}, "measured": ["The measured bulk modulus is 40.5 GPa, at 300 K (quoted by Jochym and Parlinski, arXiv:1301.6254, 2013).", "Crystals usually soften as they warm, so a modulus that is measured at room temperature tends to lie below the true one at 0 K.", "Measured: bulk modulus 40.8 GPa (single crystal, 298 K, from single-crystal elastic constants).", "Measured: bulk modulus 37.77 GPa (isothermal).", "Measured: bulk modulus 40.5 GPa (rock salt, single crystal, 300 K, adiabatic, from single-crystal elastic constants, ultrasonic pulse).", "Measured on AgBr (phase not stated): pressure slope of the gap -15.1 meV/GPa (7 K, indirect exciton gap, resonant Raman scattering)."], "structure": {"cell": {"a": 5.785}, "sites": [["Ag", "4a", 0, 0, 0], ["Br", "4b", 0.5, 0.5, 0.5]], "relaxed_in": "r²SCAN", "starting_structure": "a calculated one from the Materials Project"}, "ground_state": {"method": "r²SCAN", "program": "dft", "energy_above_hull_meV_per_atom": 0, "band_gap_eV": 1.29, "magnetic_order": "none"}, "notes_on_the_results": {"notes": ["With 2% less and more volume (steps of 0.02 in ln V), and the shape and atoms relaxed, the pressure changes by +0.96 and −0.86 GPa, which is a bulk modulus of 45.5 GPa.", "The r²SCAN gap changes by 0 meV when squeezed and by +1 meV when stretched, so dE/d ln V is 0.02 eV and dE/dP is −0.5 meV per GPa.", "The least direct gap changes by +74 meV when squeezed and by −71 meV when stretched, so its dE/d ln V is −3.61 eV and its dE/dP is 79.4 meV per GPa.", "A slope of under 1 eV in the volume is within the method's error, so even its sign is unsure.", "The remaining notes are on the crystal's structure and ground state.", "The crystal's relaxation began in space group P2_1/m with 4 atoms in the primitive cell, and ended within 0.03 Å of the higher symmetry of space group Fm-3m."]}, "run_times": {"this_property": ["r²SCAN relaxation in a fixed cell, 3 runs (2 atoms, 9×9×9 k-mesh, 1 step): 5 s each on 4 vCPUs (AMD EPYC), summing to 15 s.", "r²SCAN single point with band energies, 3 runs (2 atoms, 6×6×6 k-mesh, bands at 34 k-points): 4 s each on 4 vCPUs (AMD EPYC), summing to 12 s.", "Together these used 1.8 vCPU-minutes."]}}